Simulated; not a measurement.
{"property": "XPS core-level shifts at a defect", "host": "orthorhombic Si₂N₂O", "formula": "Si2N2O", "space_group": "Cmc2_1", "defect": "a vacancy of Si next to an interstitial H", "symbol": "v_Si–H_i(-3)", "charge": -3, "series": ["Core-level shifts of the host's atoms around an interstitial guest next to a vacancy of Si in orthorhombic Si₂N₂O"], "method": "Every value is calculated by DFT, and not measured, in the plane-wave PAW program VASP 6.6.1. The cell has 160 sites, on a lattice from r²SCAN in our DFT code, with one mean-value k-point, a cutoff of 410 eV and the PAW files H, N, O and Si_GW. The start is the lowest state of this charge in an earlier search of many sites, shapes and spins, in r²SCAN and HSE06. Its relaxation is in the meta-GGA r²SCAN, as a closed shell. That state's bonds, charges and core levels are used to choose at most three atoms, within 5.5 Å of the defect. On that structure, r²SCAN, the screened hybrid HSE06 and the GGA PBEsol give each one's binding energy as the difference of two total energies (ΔSCF), without and with a whole core hole. Its electron leaves the cell, the valence electrons relax, and the atoms and the other core electrons are held. The hole has no spin, and there is no spin–orbit coupling. Such an energy holds a constant of the PAW file, so only its shift is given, from a reference in the same supercell. Our own code aligns each cell with the perfect one by its far atoms' core levels, and takes out the potential of a charged defect's images, as Kumagai and Oba's point charges (Phys. Rev. B 89, 195205) in the crystal's calculated static permittivity. Bader charges are from critic2, with the smooth valence density summed in the whole density's basins, so they can differ from all-electron ones. The warm-ups start from neutral atoms' density, which in a charged cell draws a harmless warning from VASP's mixer (BRMIX).", "definitions": "A positive shift is to a higher binding energy. It's that between two peaks of one sample, with one Fermi level, in the limit of few defects. A defect that moves the Fermi level also moves all the peaks together, which isn't counted. A charged defect's own potential is counted, with no screening by free carriers or by a nearby defect of the other sign. The initial-state part is from the Kohn–Sham core level in the ground state, and the screening part is the rest, which is negative where the electrons screen the hole better than at the reference. The final state is the one that an SCF with a closed shell reached, and there are no satellites, widths or intensities. Few atoms lie beside a dilute defect, so a shift doesn't show that its peak could be seen. A small v is a vacancy.", "lab_check": "This method missed its lab check, whose mark was a mean miss of 25%. On 36 shifts of a host's atom with one or two known bonds changed, r²SCAN's mean miss was 0.63 eV, or 56% of the measured shifts' mean size (59% in HSE06 and 52% in PBEsol). Of the 34 that were measured at 0.3 eV or more, it gave 33 the right sign and 1 almost no shift, but it gave the smaller shift of Si–H in silicon the wrong sign. All are lines of O, C, Si, Ge or As, so no metal's line was checked, and none was measured at a lone defect in a bulk crystal. They are of the same bond at a surface, at an interface or in a film, where its strain, screening and charge differ. Our shift was too large in 13 of the 14 where our defect was charged (mostly O–H), and too small in 15 of the 22 where it was neutral. On 6 shifts between two forms of a guest, mostly in heavily doped or implanted samples, r²SCAN's mean miss was 2.55 eV (89%), with every sign right. Most of that miss is from two shifts in SiO₂ between forms of opposite charge, which it made about 2.5 times too large.", "known_error": "In our tests in r²SCAN, a cell about twice as large moved 35 shifts at 16 charged defects by a mean 0.02 eV (1.5% of their mean size) and at most 0.08, and 12 shifts at 6 neutral ones by a mean 0.04 eV (6%) and at most 0.15, at a deep defect in silicon. A cutoff of 600 eV with harder PAW files for the light elements moved 20 shifts by a mean 0.01 eV (0.7%). Like atoms' core levels in the perfect cells differ by up to 0.04 eV, and mostly by under 0.01, so a shift of under 0.1 eV means little. Searching 61 defects again, with three times the random moves, found a lower state at 7 of their 183 stable charges (4%).", "notes": ["H has no core level.", "In our tests on a few gas molecules, the frozen core of this PAW file for Si made Si 2p shifts about 10% larger than all-electron ΔSCF's in PySCF with bonds to F or Cl, and about 20% with bonds to O."], "lines": [{"line": "O 1s", "atom": "O2", "which": "an O that is bonded to H, and is on or near a site of its own, 1.0 Å from the nearest part of the defect", "neighbours_in_r²SCAN": "1 H at 1.00 Å and 1 Si at 1.59 Å", "Bader_charge_in_r²SCAN_e": -1.53, "against": "the line of O in the perfect crystal", "shift_eV": {"r²SCAN": -2.53, "HSE06": -2.54, "PBEsol": -2.51}, "agreement_between_methods": "The three methods agree on the sign. They span 0.03 eV, or 1% of their mean size.", "parts_in_r²SCAN_eV": {"initial_state": -2.64, "screening": 0.11}, "alignment_and_images_included_in_r²SCAN_eV": -1.68, "reference_sites_in_r²SCAN": [{"neighbours": "2 Si at 1.63 Å", "Bader_charge_e": -1.64}]}, {"line": "N 1s", "atom": "N4", "which": "the N whose bonds the defect changes most, or one of several such, which is on or near a site of its own, 1.8 Å from the nearest part of the defect", "neighbours_in_r²SCAN": "2 Si at 1.62 Å", "Bader_charge_in_r²SCAN_e": -2.21, "against": "the line of N in the perfect crystal", "shift_eV": {"r²SCAN": -4.52, "HSE06": -4.57, "PBEsol": -4.37}, "agreement_between_methods": "The three methods agree on the sign. They span 0.20 eV, or 4% of their mean size.", "parts_in_r²SCAN_eV": {"initial_state": -4.36, "screening": -0.16}, "alignment_and_images_included_in_r²SCAN_eV": -1.66, "reference_sites_in_r²SCAN": [{"neighbours": "3 Si at 1.72 to 1.73 Å", "Bader_charge_e": -2.31}]}, {"line": "Si 2p", "atom": "Si8", "which": "of the Si at and around the defect, the one with the largest initial-state shift, which is on or near a site of its own, 2.9 Å from the nearest part of the defect", "neighbours_in_r²SCAN": "3 N at 1.62 to 1.78 Å and 1 O at 1.67 Å", "Bader_charge_in_r²SCAN_e": 3.1, "against": "the line of Si in the perfect crystal", "shift_eV": {"r²SCAN": -2.89, "HSE06": -2.9, "PBEsol": -2.8}, "agreement_between_methods": "The three methods agree on the sign. They span 0.10 eV, or 3% of their mean size.", "parts_in_r²SCAN_eV": {"initial_state": -2.85, "screening": -0.04}, "alignment_and_images_included_in_r²SCAN_eV": -1.63, "reference_sites_in_r²SCAN": [{"neighbours": "1 O at 1.63 Å and 3 N at 1.72 to 1.73 Å", "Bader_charge_e": 3.13}]}], "structure_in_r²SCAN": {"shape": "One H lies between the sites, with 1 O at 1.00 Å. A 4-fold site of Si is empty, 0.89 Å from the H.", "largest_force_eV_per_Å": 0.02, "nearest_and_most_shifted_atoms": {"columns": "atom, x, y and z (Å from the defect's middle), Bader charge (e), and initial-state shift (eV; N 1s, O 1s and Si 2p) from its own site in the perfect crystal, or for one of the defect's own atoms from its reference", "rows": ["H1 0.411 0.122 -0.126 +0.72 –", "O2 1.215 0.432 0.383 -1.53 -2.64", "N3 -0.584 -0.212 -1.699 -2.21 -4.10", "N4 -0.653 -1.782 0.874 -2.21 -4.36", "N5 -1.604 1.179 0.890 -2.21 -4.33", "Si6 2.698 -0.083 0.118 +3.11 -1.89", "Si7 -1.612 0.936 -2.233 +3.11 -2.69", "Si8 -0.410 -1.759 2.471 +3.10 -2.85", "Si9 -0.386 -1.728 -2.263 +3.11 -2.69", "Si10 -1.736 0.966 2.486 +3.10 -2.83", "Si11 -1.638 -2.836 0.145 +3.11 -2.78", "Si12 -1.766 2.606 0.143 +3.11 -2.85", "N13 3.115 -0.281 -1.555 -2.31 -1.49", "O14 1.186 -2.223 -2.102 -1.64 -2.00", "N15 -0.814 -0.273 3.302 -2.31 -2.20", "N16 -1.372 2.523 -1.555 -2.31 -2.26"]}, "primitive_cell_Å": ["0.0000 0.0000 4.8559", "4.4423 2.7505 0.0000", "-4.4423 2.7505 0.0000"], "supercell_matrix": [[-2, 2, 1], [-2, -2, -1], [0, -2, 1]], "nearest_image_Å": 13.5}, "run_times": ["r²SCAN relaxation in VASP, with core levels and a triplet's single point (160 atoms): 1,245 s on 16 vCPUs (AMD EPYC).", "r²SCAN relaxation of the perfect cell in VASP, with core levels (160 atoms): 292 s on 16 vCPUs (AMD EPYC).", "r²SCAN single point in VASP, and its Bader charges in critic2, 2 runs (160 atoms): 251 to 393 s each on 16 vCPUs (AMD EPYC).", "r²SCAN single points without a core hole and with each, in VASP, from a semilocal warm-up, 4 runs (160 atoms): 330 to 745 s each on 16 vCPUs (AMD EPYC).", "HSE06 single point without a core hole, in VASP, from a semilocal warm-up, 2 runs (160 atoms): 838 to 860 s each on 16 vCPUs (AMD EPYC).", "HSE06 single point with a core hole, in VASP, from a semilocal warm-up, 6 runs (160 atoms): 564 to 1,752 s each on 16 vCPUs (AMD EPYC, Intel Xeon).", "PBEsol single points without a core hole and with each, in VASP, from a semilocal warm-up, 4 runs (160 atoms): 149 to 397 s each on 16 vCPUs (AMD EPYC).", "PBEsol single point without a core hole, in VASP, from a semilocal warm-up (160 atoms): 70 s on 16 vCPUs (AMD EPYC)."]}